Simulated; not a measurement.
{"formula": "Y(SeO3)F", "space_group": "P2_1/m", "property": "point defect", "of": {"defect": "Cr on Y's site"}, "method": {"name": "HSE06 supercell at one k-point, with the atoms held where r²SCAN left them after a search in PBEsol, and corrected for its size", "program": "VASP 6.6.1, with our DFT code for the band gap and the permittivities, and pydefect 0.10.1 for the correction", "known_error": "Twelve levels of V to Ni in five semiconductors, none an oxide or halide, lay 0.2 eV too near the valence band on average and up to 0.75."}, "notes": ["Charges from +3 to −3 were calculated, in a supercell of 48 atoms whose images lie 9.6 Å apart. There, at one mean-value k-point, away from Γ, VASP relaxed 44 defect structures with PBEsol, and then, with r²SCAN, the best at each charge that the defect held. A relaxation stops, often at its first step in the second functional, once it is predicted to gain under 4 meV more in the first or 8 meV in the second, and that gain is counted. One that runs out of steps may have up to 50 meV left. The size correction (after Kumagai and Oba) uses a static permittivity of 4.9 to 10.1 by axis.", "Only the nearest neighbours are listed, so longer bonds may be left out.", "The remaining notes are on the crystal's structure and ground state.", "A real form can lie above another if it is made at high pressure or temperature. DFT can also misrank two forms, as r²SCAN puts rutile above anatase, and hcp Co above bcc.", "The gap in r²SCAN is typically 20 to 30% too narrow, by our tests."], "caution": "Some of these results are doubtful; see the notes after them.", "values": {"stable_charges": null, "transition_levels": null}, "structure": {"cell": {"a": 4.387, "b": 7.013, "c": 6.562, "beta": 95.62}, "sites": [["Y", "2e", 0.0397, 0.25, 0.1326], ["Se", "2e", 0.8175, 0.25, 0.6486], ["O", "2e", 0.0777, 0.25, 0.4796], ["O", "4f", 0.0564, 0.574, 0.1806], ["F", "2e", 0.5392, 0.25, 0.1412]], "relaxed_in": "r²SCAN", "starting_structure": "a calculated one from the Materials Project"}, "ground_state": {"method": "r²SCAN", "program": "our DFT code", "energy_above_hull_meV_per_atom": 11, "magnetic_order": "none"}, "notes_on_the_results": {"notes": ["The defect's levels aren't settled, since at a charge of +3 the whole cell rearranged. Started from the same rearrangement, the perfect supercell gains nothing that matters in PBEsol, so the rearrangement is the defect's own, and reaches too far for this cell. The study goes on without counting those runs of the defect, so none of the numbers below is settled.", "VASP then ran HSE06 on six of the defect's structures and on the perfect cell, with the atoms held. Those are the states that were stable in r²SCAN or might become so, with any other spin that lay lowest in PBEsol but that neither of the two could hold, and the hybrid hasn't tested any other charge. The valence-band top is the perfect cell's highest level, moved by r²SCAN's step from its k-point to the true top, and the gap of 5.5 eV is HSE06's by our DFT code.", "As the Fermi level rises through the gap, the defect's charge goes from +1 to 0, then −1, then −2. (+1/0) lies 0.07 eV above the valence-band top and 5.43 eV below the conduction-band bottom. (0/−1) lies 3.44 eV above the valence-band top and 2.06 eV below the conduction-band bottom. (−1/−2) lies 4.66 eV above the valence-band top and 0.84 eV below the conduction-band bottom.", "Counting from the valence-band top, the study from r²SCAN's energies, in the same gap, has (+2/+1) at 0.40 eV; (+1/0) at 0.56 eV; (0/−1) at 3.84 eV; (−1/−2) at 4.43 eV.", "At a charge of +1, with two unpaired electrons and 88% of the atoms' spin on one Cr, it has 4 O at 1.82 to 2.06 Å and 2 F at 1.89 to 1.93 Å, where Y had 2 F at 2.19 Å and 5 O at 2.27 to 2.40 Å (of which 1 O is now 3.63 Å away), and 2 O atoms have moved 1.0 to 1.3 Å off their sites. At a charge of 0, with three unpaired electrons and 97% of the atoms' spin on one Cr, it has 2 F at 1.96 Å and 4 O at 1.98 to 2.16 Å, where Y had 2 F at 2.19 Å and 5 O at 2.27 to 2.40 Å (of which 1 O is now 3.29 Å away), and one O atom has moved 0.8 Å away from the defect's site. At a charge of −1, with four unpaired electrons and 97% of the atoms' spin on one Cr, it has 2 F at 2.04 to 2.08 Å and 3 O at 2.11 to 2.25 Å, where Y had 2 F at 2.19 Å and 5 O at 2.27 to 2.40 Å (of which 2 O are now 2.72 Å away). At a charge of −2, with five unpaired electrons and 81% of the atoms' spin on one Cr, it has 2 F at 2.01 Å and 4 O at 2.19 to 2.49 Å, where Y had 2 F at 2.19 Å and 5 O at 2.27 to 2.40 Å (of which 1 O is now 2.62 Å away).", "At a charge of +2, HSE06 leaves a force of 1.2 eV/Å, net of any in the perfect cell, on an atom of a localised state that misses being stable by 0.03 eV, so that state might gain up to some tenths of an eV by relaxing.", "At a charge of +3 and −3 at least one starting structure didn't settle, or rearranged the whole cell, and is left out. Where Cr has a partly filled d or f shell, its levels are less sure, since its structures and spins come from semilocal functionals, and a hybrid too can misplace such a shell.", "These further numbers aren't settled. A state at a charge of +3 isn't counted, since the whole cell rearranged. If it is counted, then by HSE06's own states, at +3, +2, +1, 0, −1 and −2, the uncounted state at a charge of +3 misses being stable by 0.60 eV.", "The remaining notes are on the crystal's structure and ground state.", "Another structure of this formula, one from the Materials Project in space group P2_1/c, lies 7 meV per atom below the crystal."]}, "run_times": {"this_property": ["Our DFT code, r²SCAN single point (12 atoms, 48 k-points): 6 s on 4 vCPUs (Intel Xeon 6975P-C).", "Our DFT code, HSE06 single point with band energies (12 atoms, 24 k-points, bands at 3 k-points): 42 s on 16 vCPUs (Intel Xeon).", "Our DFT code, r²SCAN single point with band energies (12 atoms, 84 k-points, bands at 4 k-points): 10 s on 4 vCPUs (Intel Xeon 6975P-C).", "Our DFT code, r²SCAN DFPT Γ-point phonons, permittivity and Born charges with their ground state (12 atoms, 48 k-points, further k-points of its own for the field's response): 40 s on 4 vCPUs (AMD EPYC 9R45).", "pydefect, finite-size charge corrections, 55 runs: 2 to 5 s each on 4 vCPUs, summing to 2.4 min.", "Its runs, timed or not, include those on the perfect crystal, and the semilocal search for the defect's structures."]}}